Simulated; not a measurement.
{"formula": "Ca5P3H", "space_group": "P6_3/mcm", "property": "infrared spectrum", "method": {"name": "r²SCAN, from the harmonic vibrations at Γ and the Born charges", "program": "dft", "known_error": "In our tests of r²SCAN on 200 measured infrared and Raman lines of 41 crystals, half of the frequencies were within 1.6% and nine in ten within 7%, soft ones worst, but no intensity was compared with a measurement."}, "notes": ["Only a few kinds of bond are examined in naming a mode's motion, so it may also stretch others.", "The lines are at their harmonic, transverse frequencies. Stability away from Γ wasn't calculated. Intensities are areas, averaged over directions and for a mole of the formula as it's written. A relative one has the largest as 100, and is null where symmetry forbids the line. Brackets give the direction of the field that is absorbed. Only the main shares of the kinetic energy are given."], "caution": "Some of these results are doubtful; see the notes after them.", "structure": {"cell": {"a": 8.245, "c": 6.555}, "sites": [["Ca", "4d", "1/3", "2/3", 0], ["Ca", "6g", 0.2492, 0, 0.25], ["P", "6g", 0.6094, 0, 0.25], ["H", "2b", 0, 0, 0]], "relaxed_in": "r²SCAN", "starting_structure": "a calculated one from the Materials Project"}, "values": {"infrared_active_lines": 8, "strongest_line_cm-1": 701, "its_intensity_km_per_mol": 2707, "total_intensity_km_per_mol": 9176, "highest_polar_longitudinal_frequency_cm-1": 738, "lines": [{"frequency_cm-1": 11, "symmetry": "E1g", "relative_intensity": null, "raman_active": true, "kinetic_energy": "Ca 95%"}, {"frequency_cm-1": 57, "symmetry": "A2u (∥ c)", "relative_intensity": 22, "raman_active": false, "kinetic_energy": "Ca 66%, P 34%"}, {"frequency_cm-1": 85, "symmetry": "E2u", "relative_intensity": null, "raman_active": false, "kinetic_energy": "Ca 78%, P 22%"}, {"frequency_cm-1": 122, "symmetry": "E2g", "relative_intensity": null, "raman_active": true, "kinetic_energy": "Ca 98%"}, {"frequency_cm-1": 148, "symmetry": "E2u", "relative_intensity": null, "raman_active": false, "kinetic_energy": "P 67%, Ca 32%"}, {"frequency_cm-1": 148, "symmetry": "B1g", "relative_intensity": null, "raman_active": false, "kinetic_energy": "Ca 100%"}, {"frequency_cm-1": 151, "symmetry": "B1u", "relative_intensity": null, "raman_active": false, "kinetic_energy": "Ca 80%, P 19%"}, {"frequency_cm-1": 152, "symmetry": "E1g", "relative_intensity": null, "raman_active": true, "kinetic_energy": "Ca 91%"}, {"frequency_cm-1": 154, "symmetry": "B2g", "relative_intensity": null, "raman_active": false, "kinetic_energy": "Ca 87%"}, {"frequency_cm-1": 155, "symmetry": "E2g", "relative_intensity": null, "raman_active": true, "kinetic_energy": "Ca 75%, P 25%"}, {"frequency_cm-1": 168, "symmetry": "E2u", "relative_intensity": null, "raman_active": false, "kinetic_energy": "Ca 90%"}, {"frequency_cm-1": 171, "symmetry": "A2g", "relative_intensity": null, "raman_active": false, "kinetic_energy": "Ca 62%, P 38%"}, {"frequency_cm-1": 179, "symmetry": "E1u (⊥ c)", "relative_intensity": 3, "raman_active": false, "kinetic_energy": "Ca 97%"}, {"frequency_cm-1": 184, "symmetry": "A2u (∥ c)", "relative_intensity": 27, "raman_active": false, "kinetic_energy": "Ca 66%, P 34%", "motion": "stretches Ca–P"}, {"frequency_cm-1": 206, "symmetry": "E1g", "relative_intensity": null, "raman_active": true, "kinetic_energy": "P 86%", "motion": "stretches Ca–P"}, {"frequency_cm-1": 209, "symmetry": "E1u (⊥ c)", "relative_intensity": 50, "raman_active": false, "kinetic_energy": "Ca 75%, P 24%", "motion": "stretches Ca–P"}, {"frequency_cm-1": 217, "symmetry": "B2u", "relative_intensity": null, "raman_active": false, "kinetic_energy": "Ca 86%"}, {"frequency_cm-1": 229, "symmetry": "B2g", "relative_intensity": null, "raman_active": false, "kinetic_energy": "P 87%"}, {"frequency_cm-1": 232, "symmetry": "A1g", "relative_intensity": null, "raman_active": true, "kinetic_energy": "Ca 95%"}, {"frequency_cm-1": 241, "symmetry": "E2g", "relative_intensity": null, "raman_active": true, "kinetic_energy": "Ca 61%, P 39%", "motion": "stretches Ca–P"}, {"frequency_cm-1": 243, "symmetry": "A2g", "relative_intensity": null, "raman_active": false, "kinetic_energy": "Ca 66%, P 34%"}, {"frequency_cm-1": 247, "symmetry": "E2g", "relative_intensity": null, "raman_active": true, "kinetic_energy": "P 86%", "motion": "stretches Ca–P"}, {"frequency_cm-1": 248, "symmetry": "B1u", "relative_intensity": null, "raman_active": false, "kinetic_energy": "P 76%, Ca 24%", "motion": "stretches Ca–P"}, {"frequency_cm-1": 252, "symmetry": "E1u (⊥ c)", "relative_intensity": 10, "raman_active": false, "kinetic_energy": "P 91%", "motion": "stretches Ca–P"}, {"frequency_cm-1": 270, "symmetry": "A1g", "relative_intensity": null, "raman_active": true, "kinetic_energy": "P 95%", "motion": "stretches Ca–P"}, {"frequency_cm-1": 283, "symmetry": "A2g", "relative_intensity": null, "raman_active": false, "kinetic_energy": "Ca 72%, P 28%", "motion": "stretches Ca–P"}, {"frequency_cm-1": 287, "symmetry": "E1u (⊥ c)", "relative_intensity": 69, "raman_active": false, "kinetic_energy": "Ca 51%, P 49%", "motion": "stretches Ca–P"}, {"frequency_cm-1": 289, "symmetry": "B1u", "relative_intensity": null, "raman_active": false, "kinetic_energy": "Ca 95%", "motion": "stretches Ca–P"}, {"frequency_cm-1": 292, "symmetry": "B2u", "relative_intensity": null, "raman_active": false, "kinetic_energy": "P 86%", "motion": "stretches Ca–P"}, {"frequency_cm-1": 308, "symmetry": "E2g", "relative_intensity": null, "raman_active": true, "kinetic_energy": "Ca 53%, P 47%", "motion": "stretches Ca–P"}, {"frequency_cm-1": 417, "symmetry": "A2u (∥ c)", "relative_intensity": 57, "raman_active": false, "kinetic_energy": "H 99%"}, {"frequency_cm-1": 678, "symmetry": "E2u", "relative_intensity": null, "raman_active": false, "kinetic_energy": "H 100%"}, {"frequency_cm-1": 701, "symmetry": "E1u (⊥ c)", "relative_intensity": 100, "raman_active": false, "kinetic_energy": "H 98%"}, {"frequency_cm-1": 704, "symmetry": "B1u", "relative_intensity": null, "raman_active": false, "kinetic_energy": "H 98%"}]}, "ground_state": {"method": "r²SCAN", "program": "dft", "energy_above_hull_meV_per_atom": 0, "magnetic_order": "none"}, "notes_on_the_results": {"notes": ["By symmetry, the optical modes are 2A1g + 3E1g + 5E2g, seen in Raman spectra alone; 3A2u + 5E1u, seen in infrared spectra alone; and 3A2g + B1g + 4B1u + 2B2g + 2B2u + 4E2u, seen in neither.", "The Born charges, as means over directions and each element's atoms, are 2.16 for Ca, −3.19 for P and −1.25 for H.", "The lowest vibration at Γ, at 11 cm⁻¹, is too near zero to tell whether the crystal would distort.", "The remaining notes are on the crystal's structure and ground state.", "At its size, the gap in r²SCAN is typically 20 to 40% too narrow, by our tests, and can be under half the real one."]}, "run_times": {"this_property": ["r²SCAN DFPT Γ-point phonons, permittivity and Born charges with their ground state (18 atoms, 80 k-points, further k-points of its own for the field's response): 82 s on 16 vCPUs (AMD EPYC).", "r²SCAN DFPT Γ-point phonons with their ground state (18 atoms, 288 k-points): 93 s on 16 vCPUs (AMD EPYC).", "Together these used 47 vCPU-minutes."]}}